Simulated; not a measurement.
{"formula": "Mg3HgS4", "space_group": "Pmn2_1", "property": "point defect", "of": {"defect": "N on S's site", "site": ["S", "4b", 0.2413, 0.3389, 0.1282]}, "method": {"name": "HSE06 supercell at one k-point, with the atoms held where r²SCAN left them after a search in PBEsol, and corrected for its size", "program": "VASP 6.6.1, with our DFT code for the band gap and the permittivities, and pydefect 0.10.1 for the correction", "known_error": "Only two deep acceptors' levels were checked, which were 0.06 and 0.13 eV deeper than measured."}, "notes": ["VASP then ran HSE06 on six of the defect's structures and on the perfect cell, with the atoms held. Those are the states that were stable in r²SCAN or might become so, and the hybrid hasn't tested any other charge. The valence-band top is the perfect cell's highest level, moved by r²SCAN's step from its k-point to the true top, and the gap of 3.2 eV is HSE06's by our DFT code. These values leave out spin–orbit coupling, which hardly changes the ground state's gap.", "Only the nearest neighbours are listed, so longer bonds may be left out.", "The remaining notes are on the crystal's structure and ground state.", "The gap in r²SCAN is typically 20 to 30% too narrow, by our tests."], "caution": "Some of these results are doubtful; see the notes after them.", "values": {"host_band_gap_eV": 3.22, "stable_charges": [3, 2, 1, -1], "transition_levels": [{"charges": "+3/+2", "above_valence_band_eV": 0.36, "below_conduction_band_eV": 2.86}, {"charges": "+2/+1", "above_valence_band_eV": 0.52, "below_conduction_band_eV": 2.7}, {"charges": "+1/-1", "above_valence_band_eV": 1.25, "below_conduction_band_eV": 1.97}]}, "structure": {"cell": {"a": 8.114, "b": 7.025, "c": 6.585}, "sites": [["Mg", "2a", 0, 0.1684, 0], ["Mg", "4b", 0.2501, 0.6662, 0.0005], ["Hg", "2a", 0, 0.8333, 0.4975], ["S", "2a", 0, 0.1791, 0.6277], ["S", "2a", 0, 0.8351, 0.1064], ["S", "4b", 0.2413, 0.3389, 0.1282]], "relaxed_in": "r²SCAN", "starting_structure": "a calculated one from the Alexandria database"}, "ground_state": {"method": "r²SCAN", "program": "our DFT code", "energy_above_hull_meV_per_atom": 29, "magnetic_order": "none"}, "notes_on_the_results": {"notes": ["Charges from +3 to −1 were calculated, in a supercell of 48 atoms whose images lie 9.6 Å apart. There, at one mean-value k-point, away from Γ, VASP relaxed 22 defect structures with PBEsol, and then, with r²SCAN, the best at each charge that the defect held. A relaxation stops, often at its first step in the second functional, once it is predicted to gain under 4 meV more in the first or 8 meV in the second, and that gain is counted. One that runs out of steps may have up to 50 meV left. The size correction (after Kumagai and Oba) uses a static permittivity of 8.0 to 8.7 by axis. Of three sites it is on the one that is lowest at a charge of −1, by 0.01 and 0.02 eV in PBEsol. Its other charges were started only there, and on another site its levels may differ.", "As the Fermi level rises through the gap, the defect's charge goes from +3 to +2, then +1, then −1. (+3/+2) lies 0.36 eV above the valence-band top and 2.86 eV below the conduction-band bottom. (+2/+1) lies 0.52 eV above the valence-band top and 2.70 eV below the conduction-band bottom. (+1/−1) lies 1.25 eV above the valence-band top and 1.97 eV below the conduction-band bottom. It takes more than one electron at once (negative U), and there the charge 0 lies 0.44 eV higher.", "Counting from the valence-band top, the study from r²SCAN's energies, in the same gap, has (+3/+2) at 0.23 eV; (+2/+1) at 0.52 eV; (+1/−1) at 1.10 eV.", "At a charge of −1, it has 3 Mg at 2.03 Å and 1 Hg at 2.19 Å, where S had 3 Mg at 2.45 Å and 1 Hg at 2.57 Å. At a charge of +1, it has 1 S at 1.80 Å and 3 Mg at 2.08 Å, where S had 3 Mg at 2.45 Å and 1 Hg at 2.57 Å (of which 1 Hg is now 4.31 Å away), and lies 1.1 Å off the site, and one S atom has moved 1.2 Å towards the defect's site. At a charge of +2, with one unpaired electron and 91% of the atoms' spin on one N and one S, it has 1 S at 1.67 Å and 3 Mg at 2.19 to 2.22 Å, where S had 3 Mg at 2.45 Å and 1 Hg at 2.57 Å (of which 1 Hg is now 4.41 Å away), and lies 1.2 Å off the site, and one S atom has moved 1.4 Å towards the defect's site. At a charge of +3, it has 1 S at 1.66 Å and 3 Mg at 2.06 to 2.17 Å, where S had 3 Mg at 2.45 Å and 1 Hg at 2.57 Å (of which 1 Hg is now 4.16 Å away), and lies 0.9 Å off the site, and one S atom has moved 2.1 Å towards the defect's site, and two S have formed a bond of 2.17 Å.", "The charge +2 is stable by only 0.08 eV, which is within this method's error, so it may not be stable at all. In the study in r²SCAN, the last hole at a charge of +3 is bound hardly more deeply, if at all, than one that traps itself in the perfect crystal, which gains 0.28 eV with its self-interaction avoided. So it may belong or pass to the host, and that charge may not be stable. HSE06 often makes so wide a gap too narrow, by a few tenths of an eV or, in the widest, by over 2 eV, so levels may lie further from one edge or both than is given, and one just inside the true gap may be missed."]}, "run_times": {"this_property": ["Our DFT code, r²SCAN single point (16 atoms, 36 k-points): 15 s on 4 vCPUs (AMD EPYC).", "Our DFT code, HSE06 single point (16 atoms, 36 k-points): 96 s on 16 vCPUs (AMD EPYC).", "Our DFT code, r²SCAN single point with band energies (16 atoms, 54 k-points, bands at 4 k-points): 17 s on 4 vCPUs (AMD EPYC).", "Our DFT code, r²SCAN DFPT Γ-point phonons, permittivity and Born charges with their ground state (16 atoms, 48 k-points, further k-points of its own for the field's response): 66 s on 16 vCPUs (AMD EPYC).", "pydefect, finite-size charge corrections, 36 runs: 2 to 3 s each on 4 vCPUs, summing to 84 s.", "Its runs, timed or not, include those on the perfect crystal, and the semilocal search for the defect's structures."]}}